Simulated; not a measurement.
{"formula": "Ba3BiRuIrO9", "space_group": "Cc", "property": "refractive index and optical absorption", "method": {"name": "r²SCAN by independent particles, moved to HSE06's gap, without excitons, local fields, phonons or spin–orbit coupling", "program": "dft", "known_error": "We have no test on magnets, and in our tests on 54 other crystals with direct gaps over 1.2 eV, it missed the refractive index measured below the gap by 3% on average."}, "notes": ["Spin–orbit coupling, which is left out, may change the gap and this spectrum.", "The onsets share the error of HSE06's gap. In our one test on a magnet of a 4d or 5d metal HSE06's gap was about 2 eV wider than the measured one, and in 44 magnetic insulators of 3d metals it missed by 0.7 eV on average.", "The remaining notes are on the crystal's structure and ground state.", "The magnetic orders were compared without spin–orbit coupling, which is strong on Ru, and can change which is lowest.", "r²SCAN can choose the wrong magnetic order, or give one to a crystal that really has none."], "caution": "Some of these results are doubtful; see the notes after them.", "values": {"refractive_index_at_long_wavelengths": 2.68, "electronic_permittivity": 7.16, "refractive_index_at_589_nm": 2.05, "refractive_index_at_589_nm_by_polarisation": {"at 40° from a": 1.91, "at 9° from b": 2.07, "at 37° from c": 2.18}, "birefringence_at_long_wavelengths": 0.502, "birefringence_at_589_nm": 0.272, "abbe_number": null, "onset_of_direct_absorption_at_1_per_μm_eV": 1.51, "onset_above_band_gap_eV": 0.0, "onset_of_direct_absorption_at_10_per_μm_eV": 1.68, "direct_absorption_at_589_nm_per_μm": 11, "efficiency_of_an_ideal_solar_cell_0.5_μm_thick_by_direct_absorption_percent": 31.6}, "structure": {"cell": {"a": 5.957, "b": 10.276, "c": 14.764, "beta": 91.84}, "sites": [["Ba", "4a", 0, 0.0054, 0], ["Ba", "4a", 0.0025, 0.3323, 0.3447], ["Ba", "4a", 0.4892, 0.1651, 0.1525], ["Bi", "4a", 0.4943, 0.4992, 0.2481], ["Ru", "4a", 0.0117, 0.3349, 0.9165], ["Ir", "4a", 0.4823, 0.1657, 0.5851], ["O", "4a", 0.0329, 0.1764, 0.8482], ["O", "4a", 0.1915, 0.4062, 0.1798], ["O", "4a", 0.2254, 0.0921, 0.6513], ["O", "4a", 0.2325, 0.2607, 0.0105], ["O", "4a", 0.2635, 0.2401, 0.4894], ["O", "4a", 0.2613, 0.4087, 0.8544], ["O", "4a", 0.3032, 0.0908, 0.3295], ["O", "4a", 0.4608, 0.3273, 0.6594], ["O", "4a", 0.4993, 0.0081, 0.4999]], "relaxed_in": "r²SCAN", "starting_structure": "a calculated one from the Materials Project"}, "ground_state": {"method": "r²SCAN", "program": "dft", "energy_above_hull_meV_per_atom": 11, "magnetic_order": "antiferromagnetic"}, "notes_on_the_results": {"notes": ["Every transition is moved up by 1.12 eV, which makes the least direct gap 1.51 eV, as in HSE06. That is also its band gap.", "The transition across r²SCAN's least direct gap is forbidden or nearly so: its Kane energy 2|p|²/m is under 0.01 eV. No transition at that point up to 3.0 eV higher has a mean Kane energy of 1 eV.", "The polarisations' onsets lie close together: their spread, from where one reaches 1 per μm to where all do, is 0.03 eV.", "Up to 9 eV, the mean ε₂, smoothed, has peaks of 7.0 at 1.9 eV, 4.8 at 3.0 eV, 6.3 at 5.1 eV and 5.5 at 7.3 eV.", "Light of 589 nm lies above the direct gap, so the index there is the real part of a complex one, which we haven't tested and which can change fast with the wavelength. The mean index rises by 0.1998 from 656 to 486 nm, for an Abbe number of 5.3, which doesn't count, since the crystal absorbs at or near those wavelengths.", "Sunlight (AM1.5G) offers 28.6 mA/cm² above the band gap of 1.51 eV, of which a film 500 nm thick on a mirror, with no reflection at its front, absorbs 28.2. With only the radiative loss of a perfect absorber with that gap, a film's efficiency would be 31.6%. That is as uncertain as the absorption near the edge.", "The shift exceeds the gap that it corrects, so the strength of the absorption near the edge is uncertain. Where that absorption is strong, the index is uncertain too, even at long wavelengths. In a magnet one shift for all transitions is crude, and those within an ion's own shell, which colour many such crystals, are missing. With Bi, spin–orbit coupling could lower the edge by anything from almost nothing to about 1.2 eV, depending on which states form it. If p, d or f levels of Bi and Ir form a band edge, spin–orbit coupling mixes them, which can brighten a weak or forbidden transition, though not one that parity forbids.", "HSE06 can hold up moments and open a false gap in a compound of a 4d or 5d metal that is really a metal, as many ruthenates and molybdates are.", "The remaining notes are on the crystal's structure and ground state.", "The ground state's band edges weren't searched for again with spin–orbit coupling, so its gap with that may be too wide.", "Without a U, the gap in r²SCAN of a compound with moments on an open d shell can be several times too narrow."]}, "run_times": {"this_property": ["HSE06 single point with band energies (60 atoms, 6 k-points, bands at 8 k-points, spin-polarised): 5.5 min on 32 vCPUs (AMD EPYC).", "r²SCAN single point with independent-particle optics (60 atoms, 48 k-points, 288 empty bands, spin-polarised): 3.1 h on 32 vCPUs (AMD EPYC).", "r²SCAN single point with independent-particle optics (60 atoms, 48 k-points, 1 k-point for the optics, 169 empty bands, spin-polarised): 20 min on 16 vCPUs (AMD EPYC).", "Together these used 109 vCPU-hours."]}}